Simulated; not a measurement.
{"formula": "CoSnAs", "space_group": "Pmn2_1", "property": "Mössbauer parameters", "of": {"nucleus": "119Sn"}, "method": {"name": "r²SCAN", "program": "dft", "known_error": "In our tests its isomer shifts missed 27 measured ones by 0.12 mm/s on average, and its splittings were typically a quarter off, and too large for tin(II)."}, "notes": ["The parameters are for atoms at rest. Velocities are for the γ ray of 23.87 keV. The splitting has the sign of eQVzz, for the excited level's tabulated quadrupole moment Q of −132 mb (Stone, IAEA, INDC(NDS)-0833, 2021).", "The hyperfine field rests on the calculated magnetic order, leaves out its orbital and dipolar parts, and isn't given as a value. At Sb in Pd₂MnSb it was 15% too large (Phys. Rev. C 13, OSTI 7362589).", "The isomer shift is against CaSnO₃ or SnO₂, from the density at the nucleus by a straight line that is fitted to the measured shifts of 27 sites. How well it ranks similar crystals hasn't been tested.", "Spin–orbit coupling is left out, which can move the gradients at and beside Sn. In our tests it moved some heavy elements' by next to nothing, and Bi's in Bi₂Se₃ by over half.", "The gradients are those of the magnetic state, whose order, uneven filling of the orbitals or slight distortion can give a site a gradient or an asymmetry that the structure's symmetry forbids.", "The remaining notes are on the crystal's structure and ground state.", "r²SCAN puts the magnetic metals Cr, Fe and Co too low in energy beside many of their compounds, so one that has been made can seem unstable, most of all where that element is among its competing phases. r²SCAN puts grey tin, the reference for Sn, about 0.1 eV per atom too far below white tin, the metal (against the real difference in Mehl et al., arXiv:2010.07168). So a metal's formation energy can be about 0.1 eV too high for each Sn atom, as our fit to measured intermetallics also finds, with a wide scatter. That changes its energy above the hull only where elemental Sn is a competing phase.", "r²SCAN can give a metal moments that are too large, or that the real one lacks, and can choose the wrong order."], "caution": "The crystal's structure or ground state is in some doubt; see the notes after the results.", "values": {"sites": {"Sn": {"isomer_shift_mm_per_s": 2.21, "quadrupole_splitting_mm_per_s": 1.48, "Vzz_1e21_V_per_m2": -17.8, "asymmetry": 0.08, "Vzz_axis": "at 19° to its shortest bond (to Co)", "contact_hyperfine_field_T": null}}}, "structure": {"cell": {"a": 3.104, "b": 5.466, "c": 6.273}, "sites": [["Co", "2a", 0, 0.2093, 0], ["Sn", "2a", 0, 0.4378, 0.3634], ["As", "2a", 0, 0.056, 0.649]], "relaxed_in": "r²SCAN", "starting_structure": "a calculated one from the Alexandria database"}, "ground_state": {"method": "r²SCAN", "program": "dft", "energy_above_hull_meV_per_atom": 86, "magnetic_order": "antiferromagnetic", "kind_of_order_is_decided_in_this_method": false}, "notes_on_the_results": {"notes": ["At Sn the calculation gives a contact hyperfine field of size 3.8 T.", "By Löwdin's projections, Sn's valence shell holds 1.53 s and 2.52 p electrons, of which the p orbital along the axis of Vzz holds 0.99 electrons, and the two across it 0.77 each on average. These counts move charge from anions to cations, so they compare only between sites with like neighbours, and to about 0.03 electron. In our tests such counts followed large changes of a gradient, but not always those of about 10%. In a few test crystals an s electron was worth about +3.6 mm/s of shift, and a p electron −0.4.", "The remaining notes are on the crystal's structure and ground state.", "Another structure of this formula, one from Alexandria in space group P2_1/c, lies 20 meV per atom below the crystal.", "The magnetic order is undecided, since the lowest states are too close to rank with confidence."]}, "run_times": {"this_property": ["r²SCAN single point with electric field gradients, 2 runs (6 atoms, spin-polarised): 67 s (1,600 k-points) and 2.8 min (3,762 k-points) on 16 vCPUs (AMD EPYC).", "r²SCAN single point (6 atoms, 840 k-points, spin-polarised): 87 s on 16 vCPUs (Intel Xeon).", "Together these used 86 vCPU-minutes."]}}